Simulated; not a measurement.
{"formula": "Sr2SnSbSe5", "space_group": "Cmc2_1", "property": "Mössbauer parameters", "of": {"nucleus": "121Sb"}, "method": {"name": "r²SCAN+rVV10", "program": "dft", "known_error": "In our tests its isomer shifts missed 16 measured ones by 0.5 mm/s on average, and its quadrupole couplings missed 83 measured ones of various elements, three of them Sb's, by 10% in the median."}, "notes": ["The parameters are for atoms at rest. Velocities are for the γ ray of 37.13 keV. The coupling is eQVzz, for the ground level's tabulated quadrupole moment Q of −543 mb (Stone, IAEA, INDC(NDS)-0833, 2021).", "The isomer shift is against InSb, from the density at the nucleus by a straight line that is fitted to the measured shifts of 16 sites. In our tests that line put InSb itself at +0.47 mm/s, and not at zero. How well it ranks similar crystals hasn't been tested.", "Spin–orbit coupling is left out, which can move the gradients at and beside Sn and Sb. In our tests it moved some heavy elements' by next to nothing, and Bi's in Bi₂Se₃ by over half."], "structure": {"cell": {"a": 4.507, "b": 18.331, "c": 12.333}, "sites": [["Sr", "4a", 0, 0.1129, 0], ["Sr", "4a", 0, 0.126, 0.3761], ["Sn", "4a", 0, 0.4399, 0.232], ["Sb", "4a", 0, 0.2193, 0.6588], ["Se", "4a", 0, 0.0421, 0.6302], ["Se", "4a", 0, 0.2824, 0.0167], ["Se", "4a", 0, 0.3108, 0.3273], ["Se", "4a", 0, 0.3606, 0.6846], ["Se", "4a", 0, 0.4958, 0.9166]], "relaxed_in": "r²SCAN+rVV10", "starting_structure": "a calculated one from the Alexandria database"}, "values": {"sites": {"Sb": {"isomer_shift_mm_per_s": -6.93, "quadrupole_coupling_mm_per_s": -6.14, "Vzz_1e21_V_per_m2": 14.0, "asymmetry": 0.49, "Vzz_axis": "along a"}}}, "ground_state": {"method": "r²SCAN+rVV10", "program": "dft", "energy_above_hull_meV_per_atom": 69, "magnetic_order": "none"}, "notes_on_the_results": {"notes": ["By Löwdin's projections, Sb's valence shell holds 1.90 s and 2.47 p electrons, of which the p orbital along the axis of Vzz holds 0.76 electrons, and the two across it 0.85 each on average. These counts move charge from anions to cations, so they compare only between sites with like neighbours, and to about 0.03 electron. In our tests an imbalance of under 0.2 electron followed the gradient poorly. In a few test crystals an s electron was worth about −19 mm/s of shift, and a p electron +1."]}, "run_times": {"this_property": ["r²SCAN+rVV10 single point with electric field gradients, 2 runs (18 atoms): 52 s (180 k-points) and 71 s (432 k-points) on 16 vCPUs (Intel Xeon).", "r²SCAN+rVV10 single point (18 atoms, 180 k-points): 75 s on 16 vCPUs (Intel Xeon).", "Together these used 53 vCPU-minutes."]}}